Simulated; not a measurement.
{"formula": "Ca4TlPbN2", "space_group": "Amm2", "property": "electric field gradients and quadrupole couplings", "method": {"name": "r²SCAN", "program": "dft", "known_error": "In our tests on 74 crystals, 83 quadrupole couplings of various elements lay typically 10% from the measured ones, and within 25% four times in five, though small ones can be far off."}, "notes": ["The gradients are for atoms at rest. Vzz is the tensor's principal value of largest size. A coupling is the size of eQVzz/h, for the isotope's tabulated quadrupole moment Q (Stone, IAEA, INDC(NDS)-0833, 2021). A site's number counts its element's sites in the structure's order.", "Spin–orbit coupling is left out, which can move the gradients at and beside Tl and Pb. In our tests it moved some heavy elements' by next to nothing, and Bi's in Bi₂Se₃ by over half.", "We haven't compared a gradient at Tl and Pb with measurement, so the known error doesn't cover it."], "caution": "Some of these results are doubtful; see the notes after them.", "values": {"sites": {"Ca1": {"Vzz_1e21_V_per_m2": -3.49, "asymmetry": 0.02, "isotope": "43Ca", "quadrupole_coupling_size_MHz": 3.45, "highest_NQR_line_MHz": 0.738}, "Ca2": {"Vzz_1e21_V_per_m2": 4.91, "asymmetry": 0.61, "isotope": "43Ca", "quadrupole_coupling_size_MHz": 4.84, "highest_NQR_line_MHz": 0.997}, "Ca3": {"Vzz_1e21_V_per_m2": 4.92, "asymmetry": 0.54, "isotope": "43Ca", "quadrupole_coupling_size_MHz": 4.85, "highest_NQR_line_MHz": 1.01}, "Ca4": {"Vzz_1e21_V_per_m2": -3.6, "asymmetry": 0.05, "isotope": "43Ca", "quadrupole_coupling_size_MHz": 3.55, "highest_NQR_line_MHz": 0.761}, "Tl": {"Vzz_1e21_V_per_m2": 18.6, "asymmetry": 0.37}, "Pb": {"Vzz_1e21_V_per_m2": 36.1, "asymmetry": 0.22}, "N1": {"Vzz_1e21_V_per_m2": -1.38, "asymmetry": 0.96, "Vzz_axis": "along b", "isotope": "14N", "quadrupole_coupling_size_MHz": 0.68, "highest_NQR_line_MHz": 0.673}, "N2": {"Vzz_1e21_V_per_m2": -1.41, "asymmetry": 0.76, "Vzz_axis": "along b", "isotope": "14N", "quadrupole_coupling_size_MHz": 0.696, "highest_NQR_line_MHz": 0.653}}}, "structure": {"cell": {"a": 4.989, "b": 3.534, "c": 20.123}, "sites": [["Ca", "2a", 0, 0, 0], ["Ca", "2a", 0, 0, 0.1598], ["Ca", "2b", 0.5, 0, 0.4014], ["Ca", "2b", 0.5, 0, 0.5613], ["Tl", "2a", 0, 0, 0.8277], ["Pb", "2b", 0.5, 0, 0.7388], ["N", "2a", 0, 0, 0.5813], ["N", "2b", 0.5, 0, 0.9798]], "relaxed_in": "r²SCAN", "starting_structure": "a calculated one from the Open Quantum Materials Database"}, "ground_state": {"method": "r²SCAN", "program": "dft", "energy_above_hull_meV_per_atom": 0, "magnetic_order": "none"}, "notes_on_the_results": {"notes": ["By Löwdin's projections, N1's p orbital along the axis of Vzz holds 1.46 electrons, and the two across it 1.43 each on average; N2's p orbital along the axis of Vzz holds 1.47 electrons, and the two across it 1.43 each on average. These counts move charge from anions to cations, so they compare only between sites with like neighbours, and to about 0.03 electron. In our tests an imbalance of under 0.2 electron followed the gradient poorly.", "At Ca1, Ca2, Ca3, Ca4, Tl and Pb, a coarser mesh of k-points may change the gradient by up to a quarter, or by 0.04 × 10²¹ V/m² where it is small.", "Where the asymmetry is near 1, Vzz's sign and axis say little."]}, "run_times": {"this_property": ["r²SCAN single point with electric field gradients, 2 runs (8 atoms): 24 s (1,188 k-points) and 39 s (2,340 k-points) on 16 vCPUs (Intel Xeon).", "r²SCAN single point (8 atoms, 560 k-points): 66 s on 4 vCPUs (Intel Xeon).", "Together these used 21 vCPU-minutes."]}}